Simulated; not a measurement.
{"reaction": "Ru(C6H6)(C4H6) → Ru(C6H6) + butadiene", "what": "Loss of C4H6 from (benzene)(butadiene)ruthenium as a neutral molecule, in the gas", "ligands": {"C6H6": "benzene", "C4H6": "butadiene"}, "about": "Each species is calculated as one uncharged molecule in vacuum, in its lowest form found, whatever its form in a real solid, liquid or vapour. Molecules are chosen to fill series, and some have never been made.", "series": ["Loss of L from Ru(C6H6)L as a neutral molecule, in the gas"], "method": {"program": "The DFT code, in Gaussian basis sets, with all electrons and scalar relativity (X2C).", "structures": "Shapes, conformers and spins were searched with the learned potential OrbMol-v2. The lowest few of each spin were then relaxed in PBE0-D3(BJ), which also gave the harmonic vibrations. That used x2c-TZVPPall on C and H, and the energies' basis on other atoms.", "energies": "Single points on those structures, each with a search for lower electronic states, in x2c-TZVPPall (quadruple zeta from K on) with added diffuse functions, and with no counterpoise correction. Open shells are unrestricted, and so is a singlet where that lowers it. Each species has the spin that is lowest in ωB97M-V, which is the main method. ωB97M(2) is a double hybrid. Its second-order term can fail badly for a partly filled d shell, above all in the first row.", "CCSD(T)": "On restricted Hartree–Fock orbitals, in x2c-TZVPPall, plus MP2's change on going to x2c-QZVPPall with added diffuse functions. Hf to Hg instead have cc-pwCVTZ-PP and cc-pwCVQZ-PP, with core potentials. The valence is correlated, with any shells just under it, and the rest is frozen. It isn't extrapolated to a complete basis.", "thermal_terms": "An ideal gas at 1 bar, of rigid rotors with PBE0-D3(BJ)'s unscaled harmonic vibrations. The entropy of modes under about 100 cm⁻¹ is damped by Grimme's formula. Only one conformer counts, so entropies and free energies of floppy molecules are rough. All the methods share these terms, and the spin–orbit shift.", "charges_and_bond_orders": "Intrinsic charges and spin populations come from the DFT code's own form of intrinsic atomic orbitals, and bond orders are Wiberg–Mayer indices in similar orbitals.", "spin_orbit_coupling": "Its shift is that of self-consistent two-component PBE0, in a triple-zeta basis with spin–orbit core potentials on heavy atoms. A light degenerate radical has its first-order lowering instead, and a free F, Cl or Br atom has its hydride's shift plus that lowering (an atom's from the DFT code's built-in PBE atom)."}, "check_against_measurements": "This reaction counts as unchecked, as the check had too few cases like it. On 25 measured binding enthalpies of neutral ligands (mostly CO on transition metals, and amines and ethers on group 13), ωB97M-V is off by a mean of 13 kJ/mol (12%), and misses the marks that were set beforehand.", "check_of_the_search": "Of 139 random reactions that were searched again, with 2.5 times the effort and other random starts, 0 of 263 species and 2 of 32 saddles came out over 4 kJ/mol lower. The largest fall in a barrier was 41 kJ/mol (13%). The reaction enthalpies moved by a mean of 0.1 kJ/mol (0.04%). That leaves out 1 whose repeat hadn't ended.", "doubts": ["Some of these results are doubtful; see the notes after them."], "products_less_reactants": {"enthalpy_at_298_K_kJ_per_mol": {"ωB97M-V": 332.0, "PBE0-D3(BJ)": 342.5, "r²SCAN-D4": 356.9, "ωB97M(2)": 393.7, "CCSD(T)": 369.5}, "agreement": "The 5 values agree on its sign. They span 62 kJ/mol, or 19% of ωB97M-V's.", "its_parts_kJ_per_mol": {"ωB97M-V electronic energy": 339.2, "spin–orbit shift": -0.5, "PBE0-D3(BJ) zero-point energy": -11.2, "heating to 298 K": 4.5}, "PBE0-D3(BJ)_entropy_at_298_K_J_per_mol_K": 199, "ωB97M-V_Gibbs_energy_at_1_bar_kJ_per_mol": {"298 K": 273, "500 K": 231, "700 K": 191}, "D3(BJ)_dispersion's_part_of_PBE0's_value_kJ_per_mol": 18.5}, "the_broken_bond_in_PBE0-D3(BJ)": {"ligand": "C4H6", "binds": "by 4 of its 4 possible donor atoms", "distances_Å": {"Ru–C": [2.122, 2.123, 2.15, 2.15]}, "sum_of_those_bonds'_orders": 2.01, "ligand's_intrinsic_charge_e": -0.43, "ligand's_Bader_charge_e": -0.44, "electronic_energy_to_part_the_unrelaxed_fragments_kJ_per_mol": 543, "their_relaxation_afterwards_kJ_per_mol": {"the rest": -4, "the ligand": -187}}, "repeat_with_ωB97M-V's_structures": {"reaction": {"enthalpy_at_298_K_kJ_per_mol": {"ωB97M-V": 330.1, "PBE0-D3(BJ)": 340.4, "r²SCAN-D4": 355.8, "ωB97M(2)": 391.7}, "change_from_the_first_kJ_per_mol": {"ωB97M-V electronic energy": 0.2, "zero-point energy": -2.3}}}, "ceilings_on_the_rate": {"method": "A rough ceiling, as no path was searched: the equilibrium constant, times the rate at which the two products would rejoin if every collision of hard spheres 5 Å across did so, and at most kT/h. A barrier to rejoining, a change of spin or the need to line up makes the real rate lower, perhaps by powers of ten. It's the forward rate alone, in the high-pressure limit, so a small molecule at a reactor's pressure can be far slower, and a surface far faster. The rates aren't checked against measurements, and an error of 10 kJ/mol changes one 8-fold at 300 °C. The methods share their entropies, whose error can be tenfold too, and isn't in the spread.", "200 °C": {"log10_of_the_rate_per_s": {"ωB97M-V": -16.4, "PBE0-D3(BJ)": -17.6, "r²SCAN-D4": -19.1, "ωB97M(2)": -23.2, "CCSD(T)": -20.5}, "spread_across_methods_in_powers_of_ten": 6.8, "in_ωB97M-V": {"set_by": "the products' parting", "ΔH_kJ_per_mol": 331, "log10_of_the_prefactor_of_exp(−ΔH/RT)_per_s": 20.1}}, "300 °C": {"log10_of_the_rate_per_s": {"ωB97M-V": -10.0, "PBE0-D3(BJ)": -11.0, "r²SCAN-D4": -12.3, "ωB97M(2)": -15.6, "CCSD(T)": -13.4}, "spread_across_methods_in_powers_of_ten": 5.6, "in_ωB97M-V": {"set_by": "the products' parting", "ΔH_kJ_per_mol": 329, "log10_of_the_prefactor_of_exp(−ΔH/RT)_per_s": 20.0}}, "400 °C": {"log10_of_the_rate_per_s": {"ωB97M-V": -5.6, "PBE0-D3(BJ)": -6.4, "r²SCAN-D4": -7.5, "ωB97M(2)": -10.4, "CCSD(T)": -8.5}, "spread_across_methods_in_powers_of_ten": 4.8, "in_ωB97M-V": {"set_by": "the products' parting", "ΔH_kJ_per_mol": 328, "log10_of_the_prefactor_of_exp(−ΔH/RT)_per_s": 19.9}}}, "species": [{"species": "Ru(C6H6)(C4H6)", "name": "(benzene)(butadiene)ruthenium", "formula": "C10H12Ru", "spin": "singlet", "spins_tried": ["singlet", "triplet"], "starts_relaxed": {"by the learned potential": 38, "by DFT, until clearly higher": 4}, "in_PBE0-D3(BJ)": {"bonds_to_the_centre": [{"ligand": "C6H6", "count": 1, "binds": "by 6 of its 6 possible donor atoms", "distances_Å": {"Ru–C": [2.189, 2.196, 2.197, 2.205, 2.22, 2.221]}, "sum_of_those_bonds'_orders": 1.88, "ligand's_intrinsic_charge_e": -0.18}, {"ligand": "C4H6", "count": 1, "binds": "by 4 of its 4 possible donor atoms", "distances_Å": {"Ru–C": [2.122, 2.123, 2.15, 2.15]}, "sum_of_those_bonds'_orders": 2.01, "ligand's_intrinsic_charge_e": -0.43}], "angles_degrees": {"C4H6–Ru–C6H6": [174]}, "centre's_charge_e": {"intrinsic": 0.61, "Bader": 0.64}, "dipole_moment_D": 2.1, "highest_filled_level_eV": -5.4, "orbital_gap_eV": 5.15, "zero_point_energy_kJ_per_mol": 501.7, "entropy_at_298_K_J_per_mol_K": 399, "strongest_harmonic_infrared_bands_[cm⁻¹,km/mol]": [[809, 33], [3121, 59], [3185, 18], [3200, 42], [3221, 27]], "atoms_Å": "Ru 0.000 0.000 0.000; C 0.785 1.494 -1.406; C -0.611 1.422 -1.591; C -1.224 0.166 -1.808; C -0.426 -0.995 -1.939; C 0.968 -0.907 -1.750; C 1.592 0.335 -1.487; H 1.240 2.442 -1.151; H -1.215 2.313 -1.488; H -2.300 0.097 -1.903; H -0.889 -1.959 -2.103; H 1.563 -1.810 -1.759; H 2.659 0.393 -1.327; C 0.395 -1.529 1.459; C -0.932 -1.028 1.606; C -1.055 0.370 1.804; C 0.163 1.111 1.833; H 0.500 -2.553 1.116; H 1.170 -1.221 2.154; H -1.814 -1.638 1.447; H -2.032 0.841 1.798; H 0.083 2.193 1.789; H 0.996 0.761 2.435"}}, {"species": "Ru(C6H6)", "name": "(benzene)ruthenium", "formula": "C6H6Ru", "spin": "triplet", "⟨S²⟩_in_ωB97M-V": 2.02, "spins_tried": ["singlet", "triplet", "quintet"], "electronic_energies_of_other_low_spins_over_this_one_kJ_per_mol": {"broken-symmetry singlet (a mixture of spins, with ⟨S²⟩ = 1.01 in ωB97M-V)": {"ωB97M-V": 30.3, "PBE0-D3(BJ)": 34.0, "r²SCAN-D4": 33.0, "ωB97M(2)": 29.0}}, "starts_relaxed": {"by the learned potential": 126, "by DFT, until clearly higher": 3}, "in_PBE0-D3(BJ)": {"bonds_to_the_centre": [{"ligand": "C6H6", "count": 1, "binds": "by 6 of its 6 possible donor atoms", "distances_Å": {"Ru–C": [2.221, 2.221, 2.221, 2.222, 2.223, 2.223]}, "sum_of_those_bonds'_orders": 2.18, "ligand's_intrinsic_charge_e": -0.4}], "centre's_charge_e": {"intrinsic": 0.4, "Bader": 0.35}, "centre's_intrinsic_spin_population": 1.85, "dipole_moment_D": 0.74, "highest_filled_level_eV": -4.81, "orbital_gap_eV": 3.15, "zero_point_energy_kJ_per_mol": 266.6, "entropy_at_298_K_J_per_mol_K": 322, "strongest_harmonic_infrared_bands_[cm⁻¹,km/mol]": [[617, 25], [823, 48], [850, 16], [1013, 29], [3210, 35]], "atoms_Å": "Ru 0.000 0.000 0.000; C 1.942 0.551 -0.931; C 0.893 1.108 -1.707; C -0.144 0.276 -2.199; C -0.133 -1.115 -1.916; C 0.916 -1.672 -1.140; C 1.954 -0.839 -0.647; H 2.734 1.187 -0.555; H 0.885 2.169 -1.923; H -0.945 0.701 -2.790; H -0.924 -1.750 -2.291; H 0.925 -2.732 -0.924; H 2.754 -1.264 -0.055"}}, {"species": "butadiene", "name": "1,3-butadiene", "formula": "C4H6", "smiles": "C=CC=C", "spin": "singlet"}], "notes_on_the_results": {"doubts": ["ωB97M-V's reaction energy is 37 kJ/mol below CCSD(T)'s 377 (both electronic), so the main value is unsure.", "The reaction energy by ωB97M(2) lies 37 kJ/mol outside the range of ωB97M-V, PBE0-D3(BJ) and r²SCAN-D4. Either side may be wrong, as where one determinant describes a species badly."]}, "run_times": ["search over shapes, conformers and spins, with the learned potential OrbMol-v2, 3 runs (10 to 23 atoms): 28 to 183 s each on 4 vCPUs (AMD EPYC).", "PBE0-D3(BJ) relaxations and vibrations, in the DFT code, 2 runs (13 to 23 atoms): 578 to 579 s each on 8 vCPUs (AMD EPYC).", "single points in four functionals, with PBE0's charges and bond orders, in the DFT code, 5 runs (13 to 23 atoms): 264 to 769 s each on 8 vCPUs (AMD EPYC, Intel Xeon).", "PBE0-D3(BJ) relaxations and vibrations, in the DFT code (10 atoms): 17 s on 4 vCPUs (AMD EPYC).", "single points in four functionals, with PBE0's charges and bond orders, in the DFT code, 2 runs (10 atoms): 33 to 36 s each on 4 vCPUs (AMD EPYC).", "PBE0 single points without and with spin–orbit coupling, in the DFT code (23 atoms): 39 s on 8 vCPUs (AMD EPYC).", "CCSD(T) in a triple-zeta basis, and MP2 in a quadruple-zeta one, in the DFT code (23 atoms): 33 s on one H200.", "PBE0 single points without and with spin–orbit coupling, in the DFT code, 2 runs (10 to 13 atoms): 4 to 83 s each on 4 vCPUs (AMD EPYC).", "CCSD(T) in a triple-zeta basis, and MP2 in a quadruple-zeta one, in the DFT code (13 atoms): 1,125 s on 16 vCPUs (AMD EPYC).", "CCSD(T) in a triple-zeta basis, and MP2 in a quadruple-zeta one, in the DFT code (10 atoms): 13 s on 8 vCPUs (AMD EPYC).", "PBE0-D3(BJ) single points of the two unrelaxed fragments, in the DFT code (13 atoms): 15 s on 8 vCPUs (AMD EPYC).", "ωB97M-V relaxation and vibrations, in the DFT code (23 atoms): 413 s on 16 vCPUs (Intel Xeon).", "ωB97M-V relaxation and vibrations, in the DFT code (13 atoms): 372 s on 8 vCPUs (AMD EPYC).", "ωB97M-V relaxation and vibrations, in the DFT code (10 atoms): 81 s on 4 vCPUs (AMD EPYC)."]}